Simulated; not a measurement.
{"formula": "RuRhIn2", "space_group": "Fm-3m", "property": "plasma frequency and Fermi velocity", "method": {"name": "r²SCAN", "program": "The DFT code and BoltzTraP2 26.3.1", "known_error": "In our tests on 28 metals, its plasma frequencies missed the measured ones by 13% in the median and were mostly too high, most of all in the magnets Fe and FeSn, at 1.7 and 2.6 times the measured."}, "notes": ["BoltzTraP2 interpolated the bands from 120 irreducible k-points. The sums over the Fermi surface are at 300 K, without spin–orbit coupling. The plasma frequency is Drude's, unscreened. All electrons are taken to have one mean free path λ, which isn't calculated. Correlations that make electrons heavier are left out."], "values": {"plasma_frequency_eV": 5.42, "rms_fermi_velocity_1e5_m_per_s": 7.65, "resistivity_times_mean_free_path_1e-16_ohm_m2": 13.2}, "structure": {"cell": {"a": 6.4}, "sites": [["Ru", "4a", 0, 0, 0], ["Rh", "4b", 0.5, 0.5, 0.5], ["In", "8c", 0.25, 0.25, 0.25]], "relaxed_in": "r²SCAN", "starting_structure": "a calculated one from the Alexandria database"}, "ground_state": {"method": "r²SCAN", "program": "dft", "energy_above_hull_meV_per_atom": 59, "magnetic_order": "none"}, "notes_on_the_results": {"notes": ["On their own k-mesh, these sums have 0.31 states per eV and atom at the Fermi level."]}, "run_times": {"this_property": ["r²SCAN single point with band energies, 3 runs (4 atoms, 9×9×9 k-mesh): from 5 s (bands at 47 k-points) to 7 s (bands at 320 k-points) on 4 vCPUs (AMD EPYC), summing to 19 s.", "BoltzTraP2, band interpolation and Boltzmann transport, 2 runs (4 atoms, 4 bands): 12 s (120 irreducible k-points) and 14 s (47 irreducible k-points) on 4 vCPUs (AMD EPYC).", "Together these used 3.0 vCPU-minutes."]}}